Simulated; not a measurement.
{"formula": "Sm2Mn3Sb4S12", "space_group": "P-1", "property": "the band gap in LAK, TASK, mTASK or HLE17, semilocal stand-ins for a hybrid", "method": {"name": "a meta-GGA made for gaps, starting from the crystal as relaxed in r²SCAN", "program": "VASP 6.6.1", "settings": {"functional": "mTASK"}, "run_in": "mTASK", "in_general": "Each meta-GGA is self-consistent on the ground state's structure and magnetic order, without spin–orbit coupling. Against measured gaps, our mean signed errors for s–p semiconductors and for insulators over 4.5 eV were: TASK +0.1 and −0.5 eV, mTASK +0.4 and +0.5, LAK −0.2 and −2.4, HLE17 −0.3 and −1.7, and r²SCAN −0.6 and −2.5. All were low for oxides with empty d shells, and TASK averaged −0.7 in oxides and fluorides. VASP gives the levels, and our own scripts find the band edges. Any check in GPAW calls Libxc through a wrapper of our own for LAK and HLE17, and makes some of its PAW files afresh.", "caveats": ["Our PAW files hold the 4f electrons of Sm in the core, as those of a trivalent ion, so its 4f moments and levels are left out unless a method treats that shell by name."]}, "structure": {"cell": {"a": 3.877, "b": 10.202, "c": 12.133, "alpha": 93.6, "beta": 98.51, "gamma": 100.7}, "sites": [["Sm", "2i", 0.1135, 0.3455, 0.8622], ["Mn", "1a", 0, 0, 0], ["Mn", "2i", 0.2229, 0.9937, 0.3822], ["Sb", "2i", 0.2829, 0.7349, 0.8201], ["Sb", "2i", 0.493, 0.3351, 0.5523], ["S", "2i", 0.0832, 0.4712, 0.6526], ["S", "2i", 0.1373, 0.0857, 0.1964], ["S", "2i", 0.187, 0.862, 0.544], ["S", "2i", 0.2677, 0.443, 0.1018], ["S", "2i", 0.4174, 0.8187, 0.024], ["S", "2i", 0.478, 0.1967, 0.7123]], "relaxed_in": "r²SCAN", "starting_structure": "a measured one from the Crystallography Open Database"}, "values": {"band_gap_in_mTASK_in_eV": 1.85, "excess_of_the_least_direct_gap_over_the_band_gap_in_mTASK_in_eV": 0.29}, "notes_on_the_results": {"notes": ["Band gap in mTASK, by VASP, on the structure and in the magnetic order that r²SCAN gave: 1.85 eV, indirect. The least direct gap is 2.15 eV. That is in the zone of the magnetic cell, which is twice as large as the crystal's primitive cell and folds its bands.", "Band gap in r²SCAN itself, by our DFT code in the ground state: 1.19 eV, indirect.", "Moments within atomic spheres in mTASK: Mn 4.44 μB (r²SCAN has 4.23)."]}, "run_times": {"this_calculation": ["VASP, mTASK ground state and band-edge search, including its r²SCAN start (42 atoms, 12 k-points, spin-polarised): 8.2 h on 16 vCPUs (Intel Xeon)."]}}